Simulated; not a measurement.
{"formula": "TcAuAl2", "space_group": "P4/mmm", "property": "optical response and colour of a metal", "method": {"name": "r²SCAN", "program": "dft", "known_error": "In our tests on 21 metals, its reflectance near 633 nm missed the measured one by 4 percentage points in the median, but by 19 to 28 in copper, TiN and AuAl₂, and in an earlier test by 38 in VN."}, "notes": ["The spectrum is that of independent particles, without local fields or spin–orbit coupling. The free electrons' damping isn't calculated, but taken as 0.1 eV. The transitions between bands are smeared by 0.1 eV, and their lifetimes, which would smooth peaks and dips, are left out.", "A reflectance is a flat surface's at normal incidence, and the colour is that of its mirror reflection in daylight. They and ε are means over polarisations. The film is free-standing and has that mean ε, and the sunlight is AM1.5G. The sphere is far smaller than the wavelength, and a value for a range is a mean over photon energy. The dip is the lowest clear local minimum from 390 to 750 nm, and its place is only rough.", "r²SCAN puts the filled d bands of Au too high, so any transitions from them begin too low, in a true metal by some tenths of an eV.", "The lowest plasmon is taken as the first energy at which ε₁ rises through zero with an ε₂ under 2, or under 5 if that zero is sharp. The strongest peak of energy loss can lie far higher. Over 8 eV ε₁ often grazes zero, so the plasmon can be many eV wide, and another zero could have counted. Its energy hasn't been tested against measurement."], "structure": {"cell": {"a": 4.203, "c": 3.281}, "sites": [["Tc", "1a", 0, 0, 0], ["Au", "1c", 0.5, 0.5, 0], ["Al", "2e", 0, 0.5, 0.5]], "relaxed_in": "r²SCAN", "starting_structure": "a calculated one from the Alexandria database"}, "values": {"unscreened_plasma_energy_of_free_electrons_eV": 5.1, "least_unscreened_plasma_energy_over_polarisations_eV": 5.02, "polarisation_of_plasmon_and_onset": "none, as they are those of the mean ε", "lowest_plasmon_eV": 20.86, "interband_onset_eV": null, "reflectance_percent": {"450 nm": 32, "550 nm": 47, "633 nm": 52, "650 nm": 52}, "permittivity_at_633_nm": {"ε1": 0.97, "ε2": 19}, "dip_in_reflectance": {"wavelength_nm": 460, "reflectance_percent": 32}, "interband_ε2": {"0.5 eV": 15, "0.75 eV": 13, "1 eV": 12, "1.25 eV": 10, "1.5 eV": 14, "2 eV": 17, "3 eV": 10, "5 eV": 10}, "colour_CIELAB": {"L*": 73, "a*": 3, "b*": 15, "C*": 16}, "sunlight_absorbed_by_an_opaque_piece_percent": 50, "daylight_through_a_10_nm_film_percent": 34, "width_of_hyperbolic_range_eV": 0.0, "absorption_of_a_small_sphere_in_water_um2_per_um3": {"400 to 700 nm": 16, "700 to 1350 nm": 7.8}, "mean_interband_ε2_from_800_to_2500_nm": 12}, "ground_state": {"method": "r²SCAN", "program": "dft", "energy_above_hull_meV_per_atom": 0, "magnetic_order": "none"}, "notes_on_the_results": {"notes": ["The free electrons' plasma energy is 5.10 eV (5.0 across c and 5.2 along c). The mean ε₁ first rises through zero at 1.24 eV, but with an ε₂ of 12 that is too damped to count as a plasmon. The lowest zero that is sharp, or has little loss, is the plasmon at 20.86 eV.", "Up to 8 eV, the mean ε₂ of the transitions between bands has local peaks of 19 at 1.8 eV, 14 at 4.3 eV and 14 at 5.5 eV. It is already over 1 at 0.3 eV, the lowest energy that is looked at, so no onset is given. A clear window, in which it stays under 1 just above the plasmon, is looked for only where the plasmon lies under 5 eV.", "At 633 nm, by axis, ε is −1.5 + 18i across c and 6.0 + 20i along c. Depending on the polarisation, it reflects 54% across c and 50% along c, a contrast of 4 points.", "Between 0.5 and 5 eV, a small sphere of it in water absorbs with its most prominent peak at 2.40 eV, where its cross-section for each volume is 23 μm² per μm³ and ε is 0.85 + 9.4i for the polarisation that absorbs most. By 5 eV that cross-section has risen further, to 34. The sphere's plasmon needs ε₁ near −3.5 and a small ε₂.", "From 4.35 eV to 5.42 eV, ε₁ is negative for one polarisation and positive for another, and that is the widest of several such stretches. But to count as hyperbolic it has to be larger in size than ε₂ in both, and no such range is 0.05 eV wide. Within that stretch it comes nearest at 4.92 eV, where ε is 8.5 + 9.8i across c and −5.3 + 10i along c."]}, "run_times": {"this_property": ["r²SCAN single point with independent-particle optics (4 atoms, 1,008 k-points, 252-point k-mesh for the optics, 45 bands, k·p interpolation between the k-points): 38 s on 4 vCPUs (Intel Xeon)."]}}